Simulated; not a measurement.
{"case": "O in place of As at the interface of ErAs(001) on GaAs(001), ending in As", "method": "The results below are calculated by density functional theory, and not measured. Each follows the name of its functional. The learned potential PET-MAD relaxed 97 starting structures. From its lowest, undistorted sites and displacements of the best, r²SCAN in our DFT code (PAW, 500 eV, Gaussian smearing of 0.1 eV) relaxed 19 to 0.02 eV/Å on a shifted 3×3 k-mesh, and gave the listed sites' values on 5×5. The slab has a dipole correction. Its two ends are held, at the distance that PET-MAD's relaxation or else the clean cell gave, unless r²SCAN's stress across it was over 0.3 GPa and so reset that. HSE06, also in our DFT code, ran on the whole cell at r²SCAN's structures. Its value is its difference from r²SCAN on 2×2, added to r²SCAN's. Band edges are the bulk crystal's in the same functional, placed in the cell by the potential at its atoms. For the lower density, only each region's lowest site, and any undistorted rival of a distorted one, were relaxed again by r²SCAN in a wider cell, with spin where they had it and values on 3×3. The meshes leave a change of under about 0.03 eV between the densities unresolved. Er is trivalent, with its 4f shell in the core, and PET-MAD was given Y in its place. A site has spin only where a moment is given. Nothing has spin–orbit coupling.", "check_against_measurements": "Too few measurements were found to check this method on compounds: r²SCAN missed 5 measured shifts of the barrier, all but one by hydrogen at an unknown density, by 0.06 eV (root mean square), against 0.14 eV for guessing no change. At contacts on Si and Ge the same method failed its checks of both segregation energies and shifts. No measurement tested a segregation or partition energy at a contact on a compound, which site is lowest, the barriers themselves, or any value in HSE06 or at the lower density.", "numerical_checks": "In 24 cases at contacts, r²SCAN single points in VASP came within 0.08 eV of our DFT code's for one segregation energy each and any shift, and a finer k-mesh moved those by up to 0.04 eV. A longer search found no lower site for that energy but for a form of Se in Si that only a dense sheet can take. A slab thinner by a fifth moved four dopants' energies at one contact by up to 0.07 eV from the semiconductor's interior and 0.13 eV from the metal's.", "limits": "This is one ordered interface at 0 K, with one dopant atom in each cell. It has no steps, dislocations, vacancies, clusters or second phases, which can dominate a real sample, and nothing tests whether so much of the dopant would dissolve.", "interface": "Calculated figures here are r²SCAN's, unless another method is named. ErAs (rock salt, space group Fm-3m, with a = 5.74 Å before straining) is laid with its (001) face on GaAs(001), and its [1 0 0] direction along the semiconductor's [1 0 0]. The semiconductor has r²SCAN's own lattice, and the contact is strained to fit it, by −1.3% both along that direction and across it. That leaves it under a mean compression of 2.3 GPa, which a relaxed film lacks. That stress raises a dopant's energy inside the contact by about 0.07 eV for each 5 Å³ that it adds, and does the opposite for one that shrinks the crystal. The GaAs ends in a plane of 4 As, with 2 bonds between those atoms. The next plane has 4 Er and 4 As, and the one over it 4 Er and 4 As. The bonds from the semiconductor to the contact, up to 1.2 times the sum of the covalent radii, are 4 As–Er of 2.95 Å. The slab has 28 Å of the semiconductor under 14 Å of the contact. The contact's far face is held on the strained crystal's sites, and is bare. Hydrogen closes 6 of the 8 bonds of the semiconductor's far face, and lone pairs fill the rest. In r²SCAN the Fermi level lies in or close to the valence band, so carriers bend the bands, by 0.11 eV between a depth of 8 Å and where the barrier is read. The learned potential PET-MAD searched over where each crystal ends and how the two lie, and r²SCAN relaxed 4 of its lowest structures. The lowest of those was taken, with chemical potentials in the middle of their range, but one that ends in Ga ties with it, and may have a very different barrier. Short anneals with that potential then found no lower arrangement of the same atoms. Er has its 4f shell in the core, and in that search the learned potential treated it as yttrium. The search may have missed a lower structure, and kept only abrupt ones, so any mixing or further reaction of the two crystals is left out. The structure wasn't compared with a measured one.", "definitions": "The segregation energy is that of the cell with O on the lowest site found at the interface, less that with it on the lowest found in one side's interior, both in place of As. It is negative where the dopant prefers the interface, which reaches from about 4.6 Å under the boundary to 2.9 Å over it. The boundary is the height at which GaAs, below, meets ErAs. The energies in sites count from that lowest site at the interface. Every cell is neutral and has one dopant, so in an interior too the dopants form a sheet. Its carriers can pass to the other side, 1 to 2 nm away, so that reference isn't a bulk crystal's at a set Fermi level. The shift is the doped cell's barrier for electrons less the clean cell's, from the electrostatic potential at the deep atoms of each side, so that it includes any band bending in the first 1 to 2 nm. The barrier for holes changes by as much the other way. A barrier lies between the Fermi level and a band edge of bulk GaAs, and is negative where the Fermi level is in that band. It wasn't tried in place of Ga or Er or as an interstitial, where it may lie lower.", "warnings": ["HSE06 had a coarse k-mesh here, on which other contacts' shifts were up to about 0.1 eV off.", "Some of these results are doubtful; see the notes after them."], "dopant_density_in_1e14_per_cm2": 1.56, "segregation_energy_eV": {"from the interior of GaAs": {"r2SCAN": -3.03, "HSE06": -3.13}, "from the interior of ErAs": {"r2SCAN": -1.19, "HSE06": -1.2}}, "electron_barrier_shift_eV": {"r2SCAN": -0.03, "HSE06": -0.03}, "lowest_site_at_the_interface": {"relaxed_in": "r2SCAN", "place": "the first atomic layer of ErAs", "sort": "in place of As", "height_over_the_boundary_A": 2.0, "neighbours": "3 Er at 2.17 to 2.22 Å", "replaces_atom": 86, "moved_off_that_site_A": 0.9}, "partition_energy_eV": {"inside ErAs less inside GaAs": {"r2SCAN": -1.85, "HSE06": -1.92}}, "barriers_eV": {"r2SCAN": {"clean": {"for electrons": 0.99, "for holes": -0.03}, "doped": {"for electrons": 0.96, "for holes": 0.0}}, "HSE06": {"clean": {"for electrons": 1.33, "for holes": 0.02}, "doped": {"for electrons": 1.3, "for holes": 0.05}}}, "at_a_lower_density_in_r2SCAN": {"dopant_density_in_1e14_per_cm2": 0.78, "segregation_energy_eV": {"from the interior of GaAs": -2.78, "from the interior of ErAs": -1.1}, "electron_barrier_shift_eV": -0.01, "neighbours_at_the_interface": "3 Er at 2.17 to 2.23 Å"}, "sites": [{"relaxed_in": "r2SCAN", "place": "the interior of GaAs", "sort": "in place of As", "height_over_the_boundary_A": -15.8, "neighbours": "3 Ga at 1.98 to 2.03 Å", "replaces_atom": 56, "moved_off_that_site_A": 0.4, "counts_as_the_interface": false, "energy_eV": {"r2SCAN": 3.03, "HSE06": 3.13}, "raises_the_upper_ends_levels_against_the_lowers_by_eV": {"r2SCAN": 0.89}}, {"relaxed_in": "r2SCAN", "place": "the interior of GaAs", "sort": "in place of As", "height_over_the_boundary_A": -15.6, "neighbours": "4 Ga at 2.15 to 2.19 Å", "replaces_atom": 56, "counts_as_the_interface": false, "energy_eV": {"r2SCAN": 3.12}, "raises_the_upper_ends_levels_against_the_lowers_by_eV": {"r2SCAN": 0.75}}, {"relaxed_in": "r2SCAN", "place": "the interior of GaAs", "sort": "in place of As", "height_over_the_boundary_A": -15.3, "neighbours": "3 Ga at 1.97 to 2.04 Å", "replaces_atom": 56, "moved_off_that_site_A": 0.4, "counts_as_the_interface": false, "energy_eV": {"r2SCAN": 3.1}, "raises_the_upper_ends_levels_against_the_lowers_by_eV": {"r2SCAN": 0.98}}, {"relaxed_in": "r2SCAN", "place": "the seventh atomic layer of GaAs", "sort": "in place of As", "height_over_the_boundary_A": -9.7, "neighbours": "3 Ga at 1.95 to 2.05 Å", "replaces_atom": 60, "moved_off_that_site_A": 0.4, "counts_as_the_interface": false, "energy_eV": {"r2SCAN": 2.79}, "raises_the_upper_ends_levels_against_the_lowers_by_eV": {"r2SCAN": 1.05}}, {"relaxed_in": "r2SCAN", "place": "the third atomic layer of GaAs", "sort": "in place of As", "height_over_the_boundary_A": -4.7, "neighbours": "3 Ga at 1.98 to 2.00 Å", "replaces_atom": 73, "counts_as_the_interface": true, "energy_eV": {"r2SCAN": 1.67, "HSE06": 1.64}, "electron_barrier_shift_eV": {"r2SCAN": -0.49, "HSE06": -0.57}}, {"relaxed_in": "r2SCAN", "place": "the first atomic layer of GaAs", "sort": "in place of As", "height_over_the_boundary_A": -1.7, "neighbours": "2 Ga at 2.00 Å and 1 Er at 2.21 Å", "replaces_atom": 80, "moved_off_that_site_A": 0.8, "largest_move_of_another_atom_A": 0.6, "counts_as_the_interface": true, "energy_eV": {"r2SCAN": 2.2}, "electron_barrier_shift_eV": {"r2SCAN": -0.1}}, {"relaxed_in": "r2SCAN", "place": "the first atomic layer of ErAs", "sort": "in place of As", "height_over_the_boundary_A": 1.9, "neighbours": "3 Er at 2.21 to 2.23 Å", "replaces_atom": 82, "moved_off_that_site_A": 0.9, "counts_as_the_interface": true, "energy_eV": {"r2SCAN": 0.5}, "electron_barrier_shift_eV": {"r2SCAN": 0.02}}, {"relaxed_in": "r2SCAN", "place": "the first atomic layer of ErAs", "sort": "in place of As", "height_over_the_boundary_A": 2.0, "neighbours": "3 Er at 2.17 to 2.23 Å", "replaces_atom": 86, "moved_off_that_site_A": 0.8, "counts_as_the_interface": true, "energy_eV": {"r2SCAN": 0.02, "HSE06": 0.02}, "electron_barrier_shift_eV": {"r2SCAN": -0.04, "HSE06": -0.03}}, {"relaxed_in": "r2SCAN", "place": "the first atomic layer of ErAs", "sort": "in place of As", "height_over_the_boundary_A": 2.0, "neighbours": "3 Er at 2.17 to 2.22 Å", "replaces_atom": 86, "moved_off_that_site_A": 0.9, "counts_as_the_interface": true, "energy_eV": {"r2SCAN": 0.0, "HSE06": 0.0}, "electron_barrier_shift_eV": {"r2SCAN": -0.03, "HSE06": -0.03}}, {"relaxed_in": "r2SCAN", "place": "the interior of ErAs", "sort": "in place of As", "height_over_the_boundary_A": 7.7, "neighbours": "3 Er at 2.24 to 2.25 Å", "replaces_atom": 124, "moved_off_that_site_A": 0.8, "counts_as_the_interface": false, "energy_eV": {"r2SCAN": 1.21}}, {"relaxed_in": "r2SCAN", "place": "the interior of ErAs", "sort": "in place of As", "height_over_the_boundary_A": 7.7, "neighbours": "3 Er at 2.24 Å", "replaces_atom": 108, "moved_off_that_site_A": 0.8, "counts_as_the_interface": false, "energy_eV": {"r2SCAN": 1.19, "HSE06": 1.2}}], "change_in_an_electrons_potential_energy": {"about": "In r²SCAN, with the dopant on that lowest site: the median over the other atoms in slices of 4 Å, against the deep atoms of GaAs.", "height_over_the_boundary_A": [-29, -25, -22, -18, -14, -10, -6, -2, 1, 6, 10, 14], "eV": [-0.01, 0.0, 0.0, 0.0, 0.01, 0.01, 0.02, -0.01, -0.18, 0.01, 0.03, 0.04]}, "structures": {"about": "Cartesian positions in Å, both relaxed in r²SCAN. The doped one has the lowest site at the interface, and began from PET-MAD's relaxed structure. Atoms count from 1.", "cell": [[8.0141, 0.0, 0.0], [0.0, 8.0141, 0.0], [0.0, 0.0, 59.6253]], "boundary_z": 37.29, "held_atoms": [1, 2, 8, 9, 15, 16, 22, 23, 29, 30, 31, 32, 33, 34, 113, 114, 121, 122, 129, 130, 137, 138], "clean": ["As 4.004 6.075 7.397", "Ga 6.181 2.032 9.004", "As 6.007 4.030 10.416", "Ga 8.011 8.000 11.833", "As 8.011 2.010 13.235", "Ga 2.009 6.019 14.669", "As 2.000 0.008 16.087", "As 4.004 1.878 7.784", "Ga 5.834 6.039 9.004", "As 6.007 0.023 10.416", "Ga 8.011 4.034 11.834", "As 8.011 6.018 13.265", "Ga 1.991 2.012 14.669", "As 2.000 4.015 16.087", "As 8.010 5.882 7.784", "Ga 1.827 2.024 9.002", "As 2.000 4.023 10.414", "Ga 4.003 0.026 11.834", "As 4.003 2.010 13.265", "Ga 5.998 6.018 14.665", "As 6.007 0.007 16.082", "As 8.010 2.061 7.396", "Ga 2.174 6.031 9.002", "As 2.000 0.016 10.414", "Ga 4.003 3.993 11.833", "As 4.002 6.017 13.234", "Ga 6.016 2.011 14.665", "As 6.007 4.014 16.082", "H 4.010 4.567 7.264", "H 4.009 0.514 7.143", "H 4.001 2.666 6.505", "H 8.004 4.514 7.150", "H 0.000 6.662 6.500", "H 8.004 0.553 7.273", "Ga 4.006 4.012 17.502", "As 4.007 6.018 18.917", "Ga 6.008 2.011 20.344", "As 6.007 4.014 21.764", "Ga 0.007 0.006 23.172", "As 0.014 2.010 24.587", "Ga 2.000 6.017 26.042", "As 2.000 0.006 27.472", "Ga 4.054 4.013 28.843", "Ga 4.006 0.010 17.502", "As 4.007 2.011 18.921", "Ga 6.006 6.018 20.344", "As 6.007 0.007 21.764", "Ga 0.007 4.014 23.172", "As 0.014 6.017 24.588", "Ga 2.000 2.010 26.042", "As 2.000 4.013 27.472", "Ga 4.054 0.006 28.843", "Ga 8.008 4.017 17.502", "As 8.007 6.018 18.921", "Ga 1.999 2.011 20.329", "As 2.000 4.014 21.743", "Ga 3.993 0.007 23.172", "As 3.986 2.010 24.588", "Ga 6.007 6.017 25.972", "As 6.007 0.006 27.374", "Ga 7.960 4.013 28.844", "Ga 8.008 0.005 17.502", "As 8.007 2.011 18.917", "Ga 2.001 6.018 20.329", "As 2.000 0.007 21.742", "Ga 3.993 4.014 23.172", "As 3.986 6.017 24.587", "Ga 6.007 2.010 25.972", "As 6.007 4.013 27.374", "Ga 7.960 0.006 28.844", "As 7.930 6.017 30.259", "Ga 2.000 2.009 31.519", "As 1.999 4.013 32.863", "Ga 3.802 0.005 34.507", "As 3.252 2.009 35.857", "As 4.084 6.017 30.259", "Ga 6.007 2.009 31.838", "As 6.006 4.013 33.315", "Ga 0.196 0.005 34.507", "As 0.739 2.009 35.859", "Er 7.997 6.015 38.702", "As 5.990 0.005 38.683", "Er 5.990 4.012 41.566", "As 3.986 6.016 41.634", "Er 3.983 6.015 38.702", "As 1.983 0.004 38.810", "Er 1.983 4.012 41.625", "As 7.994 6.016 41.633", "As 7.930 2.010 30.259", "Ga 2.000 6.016 31.519", "As 1.999 0.006 32.863", "Ga 3.802 4.013 34.507", "As 3.252 6.016 35.857", "As 4.084 2.010 30.259", "Ga 6.007 6.016 31.838", "As 6.006 0.006 33.315", "Ga 0.196 4.012 34.507", "As 0.739 6.016 35.859", "Er 7.997 2.008 38.702", "As 5.990 4.012 38.683", "Er 5.990 0.006 41.566", "As 3.986 2.009 41.634", "Er 3.982 2.008 38.702", "As 1.983 4.012 38.810", "Er 1.983 0.005 41.625", "As 7.994 2.009 41.633", "Er 7.988 6.016 44.492", "As 5.989 0.005 44.500", "Er 5.988 4.013 47.381", "As 3.984 6.017 47.388", "Er 3.984 2.010 50.260", "As 1.980 4.013 50.283", "Er 1.979 0.007 53.125", "As 7.990 2.010 53.125", "Er 7.989 2.009 44.491", "As 5.989 4.012 44.500", "Er 5.989 0.006 47.381", "As 3.985 2.009 47.388", "Er 3.984 6.017 50.259", "As 1.980 0.006 50.283", "Er 1.979 4.014 53.125", "As 7.990 6.017 53.125", "Er 3.989 6.016 44.491", "As 1.982 0.005 44.519", "Er 1.981 4.013 47.390", "As 7.992 6.016 47.388", "Er 7.990 2.009 50.259", "As 5.987 4.013 50.280", "Er 5.986 0.007 53.125", "As 3.983 2.010 53.125", "Er 3.989 2.009 44.492", "As 1.982 4.012 44.519", "Er 1.981 0.006 47.390", "As 7.992 2.010 47.388", "Er 7.990 6.017 50.260", "As 5.987 0.006 50.280", "Er 5.986 4.014 53.125", "As 3.983 6.017 53.125"], "doped": ["As 4.004 6.075 7.477", "Ga 6.181 2.032 9.084", "As 6.002 4.030 10.498", "Ga 8.004 8.002 11.916", "As 8.000 2.011 13.319", "Ga 1.996 6.021 14.754", "As 1.983 0.010 16.173", "As 4.004 1.878 7.864", "Ga 5.834 6.039 9.084", "As 6.001 0.023 10.498", "Ga 8.005 4.035 11.917", "As 8.000 6.019 13.350", "Ga 1.978 2.013 14.754", "As 1.982 4.017 16.173", "As 8.010 5.882 7.864", "Ga 1.827 2.024 9.082", "As 1.994 4.024 10.496", "Ga 3.996 0.027 11.917", "As 3.991 2.012 13.350", "Ga 5.985 6.020 14.751", "As 5.989 0.010 16.168", "As 8.010 2.061 7.476", "Ga 2.174 6.031 9.082", "As 1.994 0.016 10.496", "Ga 3.996 3.994 11.916", "As 3.991 6.018 13.319", "Ga 6.003 2.013 14.751", "As 5.990 4.017 16.168", "H 4.010 4.567 7.344", "H 4.009 0.514 7.223", "H 4.001 2.666 6.585", "H 8.004 4.514 7.230", "H 0.000 6.662 6.580", "H 8.004 0.553 7.353", "Ga 3.987 4.015 17.589", "As 3.984 6.020 19.005", "Ga 5.983 2.015 20.434", "As 5.978 4.018 21.855", "Ga -0.023 0.011 23.261", "As -0.021 2.013 24.679", "Ga 1.964 6.024 26.135", "As 1.960 0.011 27.569", "Ga 4.014 4.018 28.929", "Ga 3.987 0.012 17.590", "As 3.984 2.014 19.009", "Ga 5.981 6.021 20.434", "As 5.978 0.011 21.853", "Ga -0.023 4.018 23.264", "As -0.021 6.023 24.679", "Ga 1.964 2.013 26.135", "As 1.959 4.018 27.561", "Ga 4.013 0.011 28.941", "Ga 7.989 4.020 17.590", "As 7.983 6.021 19.009", "Ga 1.974 2.014 20.419", "As 1.971 4.018 21.833", "Ga 3.962 0.011 23.262", "As 3.951 2.013 24.680", "Ga 5.971 6.024 26.064", "As 5.968 0.011 27.470", "Ga 7.917 4.019 28.931", "Ga 7.989 0.008 17.590", "As 7.983 2.014 19.005", "Ga 1.977 6.021 20.419", "As 1.971 0.011 21.832", "Ga 3.962 4.018 23.264", "As 3.951 6.023 24.679", "Ga 5.971 2.012 26.064", "As 5.967 4.018 27.461", "Ga 7.919 0.012 28.943", "As 7.886 6.016 30.352", "Ga 1.956 2.026 31.610", "As 1.957 4.019 32.975", "Ga 3.747 0.012 34.569", "As 3.209 1.991 35.954", "As 4.039 6.016 30.350", "Ga 5.961 2.024 31.929", "As 5.962 4.018 33.429", "Ga 0.146 0.012 34.562", "As 0.705 1.980 35.949", "Er 7.801 5.878 38.710", "As 6.008 0.009 38.679", "Er 5.970 4.016 41.578", "As 4.003 6.007 41.679", "Er 3.786 6.218 38.811", "O 2.583 0.007 39.309", "Er 1.977 4.016 41.623", "As 8.009 6.035 41.589", "As 7.886 2.021 30.352", "Ga 1.955 6.011 31.609", "As 1.949 0.011 32.931", "Ga 3.753 4.019 34.626", "As 3.206 6.047 35.954", "As 4.039 2.021 30.350", "Ga 5.960 6.013 31.929", "As 5.954 0.011 33.392", "Ga 0.159 4.018 34.622", "As 0.703 6.057 35.949", "Er 7.800 2.155 38.709", "As 5.811 4.017 38.681", "Er 6.019 0.009 41.587", "As 4.002 2.025 41.678", "Er 3.784 1.811 38.810", "As 1.923 4.017 38.825", "Er 2.050 0.008 41.417", "As 8.009 1.997 41.589", "Er 8.011 6.026 44.472", "As 6.004 0.008 44.504", "Er 6.000 4.015 47.375", "As 3.995 6.017 47.396", "Er 3.988 2.010 50.259", "As 1.984 4.014 50.283", "Er 1.979 0.007 53.125", "As 7.990 2.010 53.125", "Er 8.011 2.004 44.472", "As 6.010 4.015 44.502", "Er 6.000 0.008 47.379", "As 3.995 2.013 47.396", "Er 3.988 6.019 50.259", "As 1.985 0.007 50.282", "Er 1.979 4.014 53.125", "As 7.990 6.017 53.125", "Er 3.992 6.025 44.503", "As 1.996 0.008 44.495", "Er 1.988 4.015 47.388", "As 8.000 6.019 47.384", "Er 7.995 2.010 50.255", "As 5.993 4.014 50.284", "Er 5.986 0.007 53.125", "As 3.983 2.010 53.125", "Er 3.992 2.005 44.503", "As 1.989 4.015 44.521", "Er 1.989 0.008 47.367", "As 8.000 2.011 47.385", "Er 7.995 6.018 50.255", "As 5.992 0.007 50.281", "Er 5.986 4.014 53.125", "As 3.983 6.017 53.125"]}, "notes_on_the_results": {"warnings": ["In r²SCAN the Fermi level of the clean and doped cells lies at or past a band edge of GaAs. Carriers then limit the shift, which depends on the method's gap and the slab's thickness.", "In HSE06 the Fermi level of the clean cell lies at or past a band edge of GaAs. Carriers then limit the shift, which depends on the method's gap and the slab's thickness.", "Inside GaAs, the lowest site is a distorted one only at the higher density, and the lower density's values take an undistorted one.", "In r²SCAN a site about halfway to the interior of GaAs differs from the like site there by −0.24 eV, so that reference depends on its depth or its neighbours.", "In r²SCAN the segregation energy from GaAs changes by +0.25 eV at the lower density, so the main value isn't a lone dopant's."]}, "run_times": ["r²SCAN relaxation in our DFT code, 23 runs (138 atoms): 413 to 960 s each on 16 vCPUs (AMD EPYC).", "search of the dopant's sites with the learned potential PET-MAD (138 atoms): 184 s on 16 vCPUs (AMD EPYC).", "r²SCAN single point in our DFT code, 18 runs (138 atoms): 119 to 946 s each on 16 vCPUs (AMD EPYC).", "r²SCAN single point in our DFT code, 10 runs (138 to 276 atoms): 335 to 1,017 s each on 32 vCPUs (AMD EPYC, Intel Xeon).", "HSE06 single point in our DFT code, 6 runs (138 atoms): 5,161 to 10,567 s each on 60 vCPUs (AMD EPYC, Intel Xeon).", "r²SCAN relaxation in our DFT code, 5 runs (276 atoms): 598 to 1,126 s each on 32 vCPUs (AMD EPYC).", "r²SCAN band edges of a bulk crystal in our DFT code, 2 runs (2 atoms): 5 to 7 s each on 16 vCPUs (AMD EPYC).", "HSE06 band edges of a bulk crystal in our DFT code (2 atoms): 8 s on 16 vCPUs (AMD EPYC)."]}